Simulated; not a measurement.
{"formula": "Li2CdSiS4", "space_group": "Pmn2_1", "property": "point defect", "of": {"defect": "N on S's site", "site": ["S", "2a", 0, 0.6947, 0.3361]}, "method": {"name": "DD-RSH-CAM supercell at one k-point, with the atoms held where r²SCAN left them after a search in PBEsol, and corrected for its size", "program": "VASP 6.6.1, with our DFT code for the band gap and the permittivities, and pydefect 0.10.1 for the correction", "known_error": "Four deep acceptors' levels were 0.4 to 1.2 eV deeper than measured."}, "notes": ["Only the nearest neighbours are listed, so longer bonds may be left out.", "The remaining notes are on the crystal's structure and ground state.", "The gap in r²SCAN is typically 20 to 30% too narrow, by our tests."], "caution": "Some of these results are doubtful; see the notes after them.", "structure": {"cell": {"a": 7.662, "b": 6.801, "c": 6.342}, "sites": [["Li", "4b", 0.2457, 0.1702, 0], ["Cd", "2a", 0, 0.3554, 0.4998], ["Si", "2a", 0, 0.6756, 1.0006], ["S", "2a", 0, 0.3761, 0.903], ["S", "2a", 0, 0.6947, 0.3361], ["S", "4b", 0.223, 0.8282, 0.8825]], "relaxed_in": "r²SCAN", "starting_structure": "a calculated one from the Open Quantum Materials Database"}, "values": {"host_band_gap_eV": 4.77, "stable_charges": null, "transition_levels": [{"charges": "+2/0", "above_valence_band_eV": null, "below_conduction_band_eV": null}, {"charges": "0/-1", "above_valence_band_eV": 1.94, "below_conduction_band_eV": 2.83}]}, "ground_state": {"method": "r²SCAN", "program": "our DFT code", "energy_above_hull_meV_per_atom": 0, "magnetic_order": "none"}, "notes_on_the_results": {"notes": ["Charges from +3 to −1 were calculated, in a supercell of 64 atoms whose images lie 12.0 Å apart. There, at one mean-value k-point, away from Γ, VASP relaxed 18 defect structures with PBEsol, and then, with r²SCAN, the best at each charge that the defect held. A relaxation stops, often at its first step in the second functional, once it is predicted to gain under 4 meV more in the first or 8 meV in the second, and that gain is counted. One that runs out of steps may have up to 50 meV left. The size correction (after Kumagai and Oba) uses a static permittivity of 6.3 to 8.1 by axis. Of three sites it is on the one that is lowest at a charge of −1, by 0.06 and 0.19 eV in PBEsol. Its other charges were started only there, and on another site its levels may differ.", "VASP then ran DD-RSH-CAM on five of the defect's structures and on the perfect cell, with the atoms held. Those are the states that were stable in r²SCAN or might become so, and the hybrid hasn't tested any other charge. The valence-band top is the perfect cell's highest level, moved by r²SCAN's step from its k-point to the true top, and the gap of 4.8 eV is DD-RSH-CAM's by our DFT code. DD-RSH-CAM's share of exact exchange falls from 100% at short range to 23% at long range, which is the inverse of the crystal's electronic permittivity, and is half way between at 0.4 Å.", "At a charge of +1 it was run only without spin, between two states that have spin. So a lower state there may have been missed, and the level that skips it isn't settled.", "As the Fermi level rises through the gap, the defect's charge seems to go from +2 to 0, then −1. (+2/0) isn't settled, and came out 1.13 eV above the valence-band top and 3.64 eV below the conduction-band bottom. It takes more than one electron at once (negative U), and there the charge +1 lies 0.10 eV higher. (0/−1) lies 1.94 eV above the valence-band top and 2.83 eV below the conduction-band bottom.", "Counting from the valence-band top, the study from r²SCAN's energies, in HSE06's gap of 3.9 eV, has (+2/0) at 0.47 eV; (0/−1) at 1.27 eV. That puts (+2/0) 3.39 eV and (0/−1) 2.60 eV below HSE06's conduction-band bottom.", "At a charge of −1, it has 1 Si at 1.66 Å, 2 Li at 1.97 Å and 1 Cd at 2.17 Å, where S had 1 Si at 2.13 Å, 2 Li at 2.39 Å and 1 Cd at 2.53 Å. At a charge of 0, with one unpaired electron and 80% of the atoms' spin on one N, it has 1 Si at 1.73 Å, 2 Li at 2.13 Å and 1 Cd at 2.25 Å, where S had 1 Si at 2.13 Å, 2 Li at 2.39 Å and 1 Cd at 2.53 Å, and lies 0.3 Å off the site. At a charge of +2, with one unpaired electron and 89% of the atoms' spin on one S and one N, it has 1 S at 1.71 Å, 1 Si at 1.75 Å, 1 Li at 2.12 Å and 1 Cd at 2.34 Å, where S had 1 Si at 2.13 Å, 2 Li at 2.39 Å and 1 Cd at 2.53 Å (of which 1 Li is now 3.60 Å away), and lies 0.7 Å off the site, and one S atom has moved 2.4 Å towards the defect's site.", "At a charge of +2, DD-RSH-CAM leaves a force of 1.2 eV/Å, net of any in the perfect cell, on an atom, so that state might gain up to some tenths of an eV by relaxing."]}, "run_times": {"this_property": ["Our DFT code, r²SCAN DFPT permittivity and Born charges with their ground state (16 atoms, 36 k-points, further k-points of its own for the field's response): 35 s on 16 vCPUs (AMD EPYC).", "Our DFT code, RPA@r²SCAN dielectric matrix at one q-point with its ground state (16 atoms, 2 k-points, 1,379 empty bands, 150 eV screening cutoff): 84 s on 16 vCPUs (Intel Xeon).", "Our DFT code, DD-RSH-CAM single point (16 atoms, 3×3×3 k-mesh): 30 s on 16 vCPUs (AMD EPYC).", "Our DFT code, DD-RSH-CAM's screened stand-in single point with band energies (16 atoms, 3×3×3 k-mesh, bands at 2 k-points): 76 s on 16 vCPUs (Intel Xeon).", "Our DFT code, r²SCAN single point (16 atoms, 36 k-points): 9 s on 4 vCPUs (AMD EPYC 9R45).", "Our DFT code, HSE06 single point with band energies (16 atoms, 3×3×3 k-mesh, bands at 2 k-points): 56 s on 16 vCPUs (AMD EPYC).", "Our DFT code, r²SCAN single point with band energies (16 atoms, 64 k-points, bands at 4 k-points): 23 s on 4 vCPUs (AMD EPYC).", "Our DFT code, r²SCAN DFPT Γ-point phonons, permittivity and Born charges with their ground state (16 atoms, 36 k-points, further k-points of its own for the field's response): 6 s on one H100 GPU.", "pydefect, finite-size charge corrections, 23 runs: 1 to 3 s each on 4 vCPUs, summing to 46 s.", "Its runs, timed or not, include those on the perfect crystal, and the semilocal search for the defect's structures."]}}